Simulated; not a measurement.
{"formula": "TaPd6Ag", "space_group": "P4/mmm", "property": "orbital make-up of the electronic states", "method": {"name": "r²SCAN, with Löwdin's projections of the states", "program": "our DFT code", "known_error": "In our tests on 61 crystals, our DFT code and VASP agreed within 0.05 eV on a centre and 1 point on a share nine times in ten, but another choice of orbitals often changes a share by 10 to 60% of itself, and typically moves a centre by 0.1 eV, or by 0.3 for an early metal's d and 0.7 for a metal's p."}, "notes": ["Our DFT code projects the states on free atoms' orbitals, made orthogonal by Löwdin's method, and our own script averages over energy, so counts and shares are approximate.", "A shell's centre is the mean energy of the middle 80% of its filled states, over all its element's atoms, and its marks are the means around their 10% and 90% points. Its count includes its share of the bonds, so a formally empty shell has one too.", "Energies are from the Fermi level, and states are counted down to −12 eV, or −17 for Ta 5d. A shell may have gaps between its marks, so its centre is a mean and needn't be a level. Weight in a distant band can pull a mark far out, and the centre too.", "Densities of states are of both spins, and are converged to about 5%, except beside narrow peaks and in dips. Those at the Fermi level are averaged over about 0.1 eV, so beside a steep edge they take in its tail.", "The rest of the states lies in shells that aren't named, such as most elements' outer s, or in no orbital, as between the atoms. Most metals' empty p shells aren't projected on, so their neighbours' counts and shares take in part of that weight.", "These states are calculated without spin–orbit coupling, which would split Ta 5d."], "structure": {"cell": {"a": 3.948, "c": 7.88}, "sites": [["Ta", "1a", 0, 0, 0], ["Pd", "1c", 0.5, 0.5, 0], ["Pd", "1d", 0.5, 0.5, 0.5], ["Pd", "4i", 0, 0.5, 0.2389], ["Ag", "1b", 0, 0, 0.5]], "relaxed_in": "r²SCAN", "starting_structure": "a calculated one from the Alexandria database"}, "values": {"filled_shells": {"Ta 5d": {"electrons_per_atom": 3.6, "centre_eV": -3.36, "lower_mark_eV": -5.4, "upper_mark_eV": -0.8}, "Pd 4d": {"electrons_per_atom": 9.3, "centre_eV": -2.79, "lower_mark_eV": -5.0, "upper_mark_eV": -0.8}, "Ag 4d": {"electrons_per_atom": 9.8, "centre_eV": -4.16, "lower_mark_eV": -5.2, "upper_mark_eV": -2.0}}, "states_at_the_fermi_level_per_eV_per_atom": 0.58, "mean_states_per_eV_per_atom_in_ranges_from_the_fermi_level": {"−1.5 to 0 eV": 1.24, "−0.3 to 0 eV": 0.85, "0 to 0.3 eV": 0.34, "0 to 1.5 eV": 0.36}, "shares_at_the_fermi_level_percent": {"Pd 4d": 67, "Ta 5d": 12, "Ag 4d": 3, "the rest": 18}, "states_at_the_fermi_level_per_eV_per_atom_of_its_element": {"Ta 5d": 0.56, "Pd 4d": 0.52, "Ag 4d": 0.14}}, "ground_state": {"method": "r²SCAN", "program": "our DFT code", "energy_above_hull_meV_per_atom": 0, "magnetic_order": "none"}, "notes_on_the_results": {"notes": ["Within 1.5 eV of the Fermi level the density of states, per eV and atom and averaged over about 0.1 eV, is highest (1.80) at −1.40 eV. Within 1.5 eV of the Fermi level it is lowest (0.14) at +0.75 eV."]}, "run_times": {"this_property": ["Our DFT code, r²SCAN single point with density of states (8 atoms, 405 k-points, 2,601-point k-mesh for the density of states): 15 s on 16 vCPUs (AMD EPYC)."]}}